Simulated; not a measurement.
{"step": "CH3NC(CH3)NCH2* + O* → CH3NC(CH3)NCH* + OH*", "face": "Ni(111)", "about": "Part of a network of reactions for the thermal atomic layer deposition of Ni on itself. The slab was cut from the crystal at rev-vdW-DF2's lattice (a = 3.497 Å), and is 6.1 Å thick, with its lowest 50% of atoms held. It's a magnet in rev-vdW-DF2, with up to 0.7 μB on an atom, and the learned potentials that proposed its structures take no spin. In rev-vdW-DF2's tests of this slab with Cl, CO and an adatom, a finer k-mesh than the energies' moved an energy of adsorption by up to 0.01 eV (0.8%), a wider cell (where the site was the same) by 0.007 eV (0.4%), and more held layers by 0.01 eV (0.6%), where the percentages are of those energies' mean size. r²SCAN+rVV10 makes the clean slab a stronger magnet than rev-vdW-DF2 does (0.81 μB an atom against 0.65), and can stand apart on it: counted from CH₄ and H₂, it puts a C atom 0.48 eV higher, against at most 0.13 on the pure metals without spin.", "method": "Plane-wave PAW DFT in our DFT code. rev-vdW-DF2 made the structures and vibrations, from starts that learned potentials proposed, and r²SCAN+rVV10, optB88-vdW and RPBE are single points on those structures. optB88-vdW is close kin to rev-vdW-DF2, so their agreement shows little, and RPBE has no dispersion, so it binds large fragments too weakly. A star marks what is adsorbed. Each fragment is alone in its cell on a clean face, where a film that grows is crowded and rough. Energies are electronic, with no zero-point energy unless they say so. The slab is Ni64, with its lowest 32 atoms held, in a cell of 0.85 nm² by 25 Å, with a dipole correction. Its k-mesh is 2×2 shifted for structures and 3×3 shifted for energies, which are extrapolated from a Gaussian smearing of 0.2 eV. Each energy had a search for lower electronic states. rev-vdW-DF2's also tested for a magnet, and the other methods have spin only where it found one. Wavenumbers are with the slab held still, so by the reduced mass the stretch of a bond to one of its atoms is too low, by up to about half where that atom is much the lighter. Reactants and products are each at their lowest found, and apart, from runs that aren't among those timed here. Atoms count as bonded within 1.22 times the sum of their covalent radii plus 0.1 Å, and hollows of different stacking aren't told apart.", "search": "The learned potential PET-MAD began 18 scans and 40 guesses with the bonds half made, and refined the lowest, which it also tried at 24 other places. Another learned potential climbed from 32 copies of the lowest tops. DFT tried 3 of the lowest paths, and a lower one may exist. Moves between sites and conformers are taken to be faster than the step. One calculator jumped between all these structures, which is the likely cause of any warning on its trajectory's energy.", "known_errors": ["Against 15 barriers of small molecules on Ru, Rh, Ir and NiAl, derived from measurements (three are those of functionals that match molecular beams, one of them RPBE), the mean absolute error was 0.41 eV (46% of the mean size) in rev-vdW-DF2, 0.50 (55%) in r²SCAN+rVV10, 0.35 (39%) in optB88-vdW and 0.16 (18%) in RPBE. On average rev-vdW-DF2 put the 7 from the gas 0.56 eV (77%) too low, the 5 splittings on the surface 0.29 eV (31%) too low and the 3 recombinations 0.28 eV (22%) too high. In rev-vdW-DF2, 29 differences between them of over 0.2 eV (0.87 on average) were 58% off, and 86% had the right sign. So rev-vdW-DF2 missed our pass mark (0.2 eV and 25%, with differences under 50% off and 85% right in sign). RPBE met it. Trends between faces are barely tested. No measured case had a halogen, a precursor or a large ligand, or was on Mo or a silicide.", "A random 162 steps were searched again on PET-MAD alone, about three times as hard and from another seed. In rev-vdW-DF2 its top was over 0.1 eV lower (about 14% of a typical barrier) in 24, and that much higher in 11. Only 10 of the lower ones were converged saddles that lead to the products, and those were at most 0.5 eV lower.", "As a test of the program alone, VASP made r²SCAN+rVV10 single points on the same structures for 1099 steps of smaller fragments without spin. Its barriers differed from our DFT code's by a mean 0.004 eV (0.6% of their mean size), and by at most 0.03."], "outcome": "The top is a saddle that was converged on DFT's forces, with a negative curvature along its mode. DFT relaxations from its two sides gave the structures before and after it. Those could stop at 0.05 eV/Å, so either may be a shelf and no true minimum.", "top_above_the_reactants_eV": {"rev-vdW-DF2": 1.24, "r²SCAN+rVV10": 1.21, "optB88-vdW": 1.32, "RPBE": 1.31, "range": "0.11 eV, 9% of their mean size (0.11 eV without RPBE)"}, "reaction_energy_eV": {"rev-vdW-DF2": 0.14, "r²SCAN+rVV10": 0.0, "optB88-vdW": 0.19, "RPBE": 0.22, "range": "0.22 eV, 160% of their mean size (0.19 eV without RPBE)", "signs": "too near zero to tell"}, "rates": {"about": "By transition-state theory, at kT/h over the highest in free energy of the top and the two sides, with no tunnelling, diffusion or count of equivalent paths. Where two fragments meet, a constant is per site, and is to be multiplied by both coverages. The adsorbate's atoms vibrate harmonically on a rigid slab, with imaginary modes and those under 50 cm⁻¹ raised to that, which understates the entropy of what is loosely bound.", "°C": [200, 300, 400], "forward": {"rev-vdW-DF2_zero_point_change_to_the_top_eV": -0.16, "rev-vdW-DF2_prefactor_over_the_top_at_300_°C_per_s": "1.6e+13", "log10_rate_constant_per_s": {"rev-vdW-DF2": [1.6, 3.7, 5.2], "r²SCAN+rVV10": [2.0, 4.0, 5.5], "optB88-vdW": [0.8, 3.0, 4.6], "RPBE": [1.0, 3.2, 4.7], "range": [1.2, 1.0, 0.9], "range_without_RPBE": [1.2, 1.0, 0.9]}}, "backward": {"rev-vdW-DF2_zero_point_change_to_the_top_eV": -0.13, "rev-vdW-DF2_prefactor_over_the_top_at_300_°C_per_s": "7.1e+12", "log10_rate_constant_per_s": {"rev-vdW-DF2": [2.4, 4.2, 5.5], "r²SCAN+rVV10": [1.3, 3.4, 4.8], "optB88-vdW": [2.1, 4.0, 5.4], "RPBE": [2.6, 4.4, 5.7], "range": [1.3, 1.0, 0.9], "range_without_RPBE": [1.1, 0.8, 0.7]}}}, "in_rev-vdW-DF2": {"apart": {"CH3NC(CH3)NCH2*": "C to 1 Ni; N to 2 Ni; N to 1 Ni", "O*": "O to 3 Ni", "CH3NC(CH3)NCH*": "C to 2 Ni; N to 2 Ni; N to 1 Ni", "OH*": "O to 3 Ni"}, "along_the_path": {"before": {"eV_against_the_top_on_the_structures_mesh": -0.84, "parting_C1–H2_Å": 1.1, "forming_H2–O15_Å": 2.19, "bonded": "C to 1 Ni; N to 2 Ni; N to 1 Ni; O to 3 Ni"}, "top": {"eV_against_the_top_on_the_structures_mesh": 0.0, "parting_C1–H2_Å": 1.4, "forming_H2–O15_Å": 1.29, "bonded": "C to 2 Ni; H to 1 Ni; N to 2 Ni; N to 1 Ni; O to 2 Ni"}, "after": {"eV_against_the_top_on_the_structures_mesh": -0.76, "parting_C1–H2_Å": 2.57, "forming_H2–O15_Å": 0.98, "bonded": "C to 2 Ni; N to 2 Ni; N to 1 Ni; O to 2 Ni"}}, "at_the_top": {"bonds_to_the_slab_Å": {"C1–Ni(s)": [1.99, 2.14], "H2–Ni(s)": [1.81], "N4–Ni(s)": [1.96, 2.01], "N10–Ni(s)": [1.94], "O15–Ni(s)": [1.86, 1.88]}, "own_bonds_Å": {"C1–H2": 1.4, "C1–N4": 1.38, "N4–C5": 1.39, "C5–C6": 1.5, "C5–N10": 1.3, "N10–C11": 1.46}, "bader_charge_e": -1.19, "bader_charges_e": {"C1": 0.06, "N4": -1.13, "C5": 0.99, "C6": 0.02, "N10": -1.1, "C11": 0.32, "O15": -0.94}, "work_function_eV": {"clean": 5.33, "with_it": 3.73}, "d_band_centre_of_the_bonded_atoms_when_clean_eV": -1.46, "moment_of_the_cell_μB": {"clean": 41.45, "with_it": 41.13}, "largest_move_of_a_slab_atom_Å": 0.19, "wavenumbers_cm-1": "1549i 51 70 86 111 120 150 208 228 269 323 343 359 365 454 523 536 567 637 737 808 954 999 1048 1071 1112 1133 1176 1197 1279 1349 1363 1382 1411 1421 1436 1438 1548 2908 2935 2966 2971 2991 3010 3050", "structure_Å": "C1 0.00 0.00 1.68; H2 -1.35 -0.37 1.69; H3 0.24 0.73 2.47; N4 0.77 -1.15 1.62; C5 1.72 -1.53 2.56; C6 1.52 -1.15 3.99; H7 0.46 -1.00 4.20; H8 2.06 -0.21 4.21; H9 1.91 -1.93 4.66; N10 2.73 -2.19 2.08; C11 3.77 -2.69 2.98; H12 3.34 -3.38 3.73; H13 4.27 -1.86 3.51; H14 4.52 -3.23 2.40; O15 -2.49 -0.90 1.38; Ni(s) -1.02 0.10 -0.02; Ni(s) 1.45 0.00 0.12; Ni(s) 0.27 -2.22 0.06; Ni(s) 2.79 -2.23 0.14; Ni(s) -2.26 -2.22 0.08; Ni(s) -3.53 0.00 0.11"}}, "run_times": ["a search for a fragment's poses with the learned potential PET-MAD (78 atoms): 562 s on 16 vCPUs (AMD EPYC).", "a search for a step's saddles with the learned potential PET-MAD (79 atoms): 3,319 s on 16 vCPUs (Intel Xeon).", "rev-vdW-DF2 search for a saddle and its ends in our DFT code, with the learned potential PET-MAD choosing the steps (79 atoms): 4,173 s on 16 vCPUs (Intel Xeon).", "rev-vdW-DF2 relaxation of a slab in our DFT code (64 atoms): 78 s on 16 vCPUs (AMD EPYC).", "rev-vdW-DF2 single point on a slab in our DFT code, with a search for lower electronic states, 3 runs (64 to 79 atoms): 123 to 237 s each on 16 vCPUs (AMD EPYC).", "r²SCAN+rVV10 single point on a slab in our DFT code, with a search for lower electronic states, 2 runs (64 to 79 atoms): 859 to 879 s each on 16 vCPUs (AMD EPYC, Intel Xeon).", "optB88-vdW single point on a slab in our DFT code, with a search for lower electronic states, 2 runs (64 to 79 atoms): 295 to 463 s each on 16 vCPUs (AMD EPYC, Intel Xeon).", "RPBE single point on a slab in our DFT code, with a search for lower electronic states, 2 runs (64 to 79 atoms): 138 to 187 s each on 16 vCPUs (AMD EPYC, Intel Xeon).", "searches for saddles and their ends with a learned potential, and not DFT (79 atoms): 19 s on one shared H100.", "rev-vdW-DF2 force constants of an adsorbate by finite differences in our DFT code, 3 runs (79 atoms): 871 to 1,256 s each on 16 vCPUs (AMD EPYC, Intel Xeon)."]}